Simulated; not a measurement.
{"formula": "Ti5CN4", "space_group": "R-3m", "property": "vacancy", "of": {"defect": "N vacancy", "site": ["N", "6c", 0, 0, 0.0988], "charge": 0}, "method": {"name": "r²SCAN supercell, relaxed in a fixed cell", "program": "dft", "known_error": "In 25 pure metals the vacancy's energy was 0.3 eV from the measured one on average and up to 1.1 eV off; no alloy or metallic compound was checked, and of magnetic compounds only two oxides, whose O vacancies were 0.3 and 0.9 eV too high."}, "notes": ["It is in a supercell of 90 atoms that repeats every 9.0 Å.", "In the compound the chemical potential of N is at most its element's, and wherever it is lower, the vacancy costs less by as much.", "An element's sites are numbered in the order in which the structure lists them."], "values": {"formation_energy_with_its_atom_put_in_its_element_eV": 2.94, "the_same_with_no_atom_moved_eV": 3.36, "element_as": "N₂ molecules", "change_of_net_moment_muB": 0.0}, "structure": {"cell": {"a": 3.007, "c": 36.798}, "sites": [["Ti", "3a", 0, 0, 0], ["Ti", "6c", 0, 0, 0.1998], ["Ti", "6c", 0, 0, 0.3994], ["C", "3b", 0, 0, 0.5], ["N", "6c", 0, 0, 0.0988], ["N", "6c", 0, 0, 0.3001]], "relaxed_in": "r²SCAN", "starting_structure": "a calculated one from the Materials Project"}, "ground_state": {"method": "r²SCAN", "program": "dft", "energy_above_hull_meV_per_atom": 11, "magnetic_order": "none"}, "notes_on_the_results": {"notes": ["Of the sites that DFT relaxed, the cheapest is N1.", "Relaxing moves the nearest atoms: 6 Ti by 0.09 Å outwards.", "A learned potential (PET-OMat) gave DFT its first guesses, and found no other low minimum by pushing the atoms around this vacancy. Also relaxed: N2, 0.09 eV higher (its largest move is Ti's 0.09 Å)."]}, "run_times": {"this_property": ["The learned potential PET-OMat, relaxations of a supercell with a vacancy (89 atoms, 2 defect positions): 34 s on 16 vCPUs (AMD EPYC).", "r²SCAN relaxation in a fixed cell (89 atoms, 18 k-points, 5 steps): 5 s on one H100 GPU.", "r²SCAN relaxation in a fixed cell, 2 runs (18 k-points, 5 steps): 42 s (90 atoms) and 99 s (89 atoms) on 16 vCPUs.", "r²SCAN single point, 6 runs: from 5 s (10 atoms, 162 k-points) to 4.7 min (89 atoms, 18 k-points, spin-polarised) on 4 vCPUs, summing to 13 min.", "r²SCAN single point, 2 runs (89 atoms, 18 k-points, spin-polarised): 5 to 6 s each on one H100 GPU.", "r²SCAN single point, 2 runs (89 atoms, 192 k-points): 2.8 to 3.0 min each on 16 vCPUs (AMD EPYC).", "Together these used 3.2 vCPU-hours and 16 s of an H100.", "Its runs, timed or not, include those on the perfect crystal, but not any shared ones behind its element's energy."]}}